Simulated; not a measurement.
{"formula": "CsLiTl2Br8", "space_group": "R32", "property": "spin–orbit splittings at the band edges", "method": {"name": "r²SCAN with spin–orbit coupling", "program": "dft", "known_error": "In our tests on 11 semiconductors with no atom heavier than tellurium, r²SCAN's split-off energies were typically 5% under the measured ones (in Carrier and Wei, arXiv:cond-mat/0403409), while its gaps are usually too narrow, and its spin splittings have had only one test against measurement (Sakano et al., arXiv:1205.3005)."}, "notes": ["The bands, and so the gap, were made self-consistent with spin–orbit coupling, with no atom moved.", "Coordinates of k are in the reciprocal axes of the conventional cell.", "The remaining notes are on the crystal's structure and ground state.", "The gap of a halide in r²SCAN+rVV10 is typically 25 to 35% too narrow, by our tests.", "With spin–orbit coupling a gap in r²SCAN+rVV10 is usually too narrow, so it needn't be nearer the real one than the gap without."], "structure": {"cell": {"a": 6.784, "c": 30.629}, "sites": [["Cs", "3a", 0, 0, 0], ["Li", "3b", 0, 0, 0.5], ["Tl", "6c", 0, 0, 0.2499], ["Br", "6c", 0, 0, 0.3346], ["Br", "18f", -0.0025, 0.3671, 0.2268]], "relaxed_in": "r²SCAN+rVV10", "starting_structure": "a calculated one from the Alexandria database"}, "values": {"r²SCAN_gap_without_the_coupling_eV": 2.05, "r²SCAN_gap_with_the_coupling_eV": 1.93, "valence_top_at": "near k = (0, 0, 1.25)", "conduction_bottom_at": "Γ", "valence_spin_splitting_meV": 11, "valence_spin_splitting_coefficient_α_eV_Å": 0.11, "conduction_spin_splitting_meV": 0, "conduction_spin_splitting_coefficient_α_eV_Å": "under 0.05"}, "ground_state": {"method": "r²SCAN+rVV10", "program": "dft", "energy_above_hull_meV_per_atom": 42, "magnetic_order": "none"}, "notes_on_the_results": {"notes": ["Without the coupling, neither edge is a threefold level that lies clear of the other bands, so no split-off energy is given.", "Spins at the valence edge: the band's two branches lie 11 meV apart. The edge lies 0.051 Å⁻¹ from the zone-boundary point k = (0, 0, 1.5), where time reversal makes them meet, and 2.9 meV higher than the band there. Near that point they part by 2αk, with a linear coefficient α of 0.11 eV Å along [0 0 1] and next to nothing across it. The spins keep mostly to one axis, along [0 0 1]. Their component along it makes up 100% of their squared length, with each direction of k weighted by its splitting squared. Rashba's pattern makes up 0% of the spins' squared length, with the same weights.", "Spins at the conduction edge: the band's two branches lie within 1 meV of each other. Near Γ they have no splitting that is linear in k, or one with a coefficient under 0.05 eV Å. The fit gives about 0.029, which is too small to be resolved here."]}, "run_times": {"this_property": ["r²SCAN single point, 2 runs (12 atoms): 8 s (25 k-points) and 18 s (108 k-points) on 4 vCPUs (Intel Xeon).", "r²SCAN single point with band energies, 3 runs (12 atoms, 25 k-points): from 10 s (bands at 6 k-points) to 24 s (bands at 40 k-points) on 4 vCPUs (Intel Xeon), summing to 46 s.", "r²SCAN+SOC single point with band energies (12 atoms, 25 k-points, with a search for the band edges over many further k-points): 51 s on 16 vCPUs (Intel Xeon).", "Together these used 18 vCPU-minutes."]}}